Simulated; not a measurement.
{"material": "amorphous Sn₅₀Ge₃₀Zn₂₀ oxide", "nominal_atomic_percent": {"Ge": 10.71, "O": 64.29, "Sn": 17.86, "Zn": 7.14}, "how_its_cells_were_made": "The learned potential PET-MAD-S 1.6 cooled 6 melts of about 101 atoms (starting temperature 3400 to 4000 K) at 75 to 89 K/ps, with its pressure corrected to DFT's, to 45% of their starting temperature, and then to 300 K in a few ps. VASP, in r²SCAN+rVV10 without spin, then relaxed each glass's atoms and volume at 0 K. Springs kept the hot anions from pairing. So fast a quench leaves more disorder than a real glass has, and the composition may really crystallise or unmix.", "cell": "Number 6 of 6. One cell's values scatter about the glass's.", "atoms_in_the_cell": {"Ge": 11, "O": 65, "Sn": 18, "Zn": 7}, "structure": {"method": "A learned potential's quench, last relaxed in r²SCAN+rVV10 by our DFT code.", "cubic_cell_side_angstrom": 10.742, "positions_angstrom": {"Ge": [[4.47, 0.46, 3.35], [9.39, 1.54, 2.58], [2.33, 6.78, 8.84], [8.17, 4.58, 2.57], [2.93, 3.44, 4.25], [7.79, 7.15, 9.85], [10.39, 5.08, 7.27], [9.79, 0.54, 6.75], [10.26, 6.52, 0.83], [5.48, 6.62, 7.6], [6.19, 4.23, 6.2]], "O": [[8.34, 8.35, 4.53], [0.78, 1.29, 9.46], [4.63, 4.28, 0.4], [7.67, 10.57, 9.87], [5.87, 7.84, 3.66], [6.07, 4.41, 4.42], [5.53, 1.43, 0.4], [5.53, 8.41, 6.89], [7.71, 3.41, 6.57], [2.58, 0.21, 7.28], [5.29, 4.81, 7.77], [5.9, 1.52, 3.13], [7.2, 3.53, 1.44], [0.26, 0.98, 2.11], [7.01, 2.8, 9.31], [9.21, 5.12, 1.09], [3.81, 2.33, 9.01], [1.68, 3.25, 7.65], [8.9, 5.63, 3.83], [9.45, 6.55, 7.04], [7.44, 8.0, 0.62], [2.75, 10.25, 10.47], [1.32, 8.21, 8.77], [3.47, 1.67, 2.4], [3.28, 10.12, 4.19], [6.61, 6.1, 6.28], [10.4, 4.02, 5.97], [5.29, 9.57, 10.32], [2.59, 8.46, 5.93], [0.33, 1.05, 5.7], [10.59, 9.88, 10.34], [4.08, 6.73, 4.88], [5.72, 0.37, 8.01], [8.07, 0.08, 6.4], [9.83, 7.71, 2.11], [10.14, 4.39, 8.88], [7.47, 5.47, 9.6], [8.15, 8.34, 8.53], [3.93, 6.74, 1.95], [3.62, 6.71, 7.61], [5.64, 10.39, 4.8], [0.41, 9.35, 4.26], [5.31, 2.59, 6.57], [1.89, 3.52, 0.6], [1.13, 6.28, 1.48], [9.13, 1.47, 8.13], [1.4, 3.54, 3.47], [3.33, 7.19, 10.31], [10.66, 9.87, 7.44], [8.87, 0.9, 4.08], [7.51, 9.75, 2.5], [9.73, 7.02, 10.01], [1.1, 6.28, 4.35], [1.98, 5.28, 9.69], [8.44, 0.99, 1.19], [3.97, 4.21, 2.93], [3.12, 4.42, 5.68], [5.96, 7.36, 9.14], [1.2, 6.06, 7.41], [9.88, 2.68, 10.68], [4.83, 9.95, 2.03], [3.15, 1.87, 5.06], [2.03, 8.86, 1.89], [6.89, 5.91, 2.28], [9.38, 3.26, 2.96]], "Sn": [[7.61, 10.23, 4.48], [6.64, 10.58, 0.91], [1.67, 10.26, 5.51], [5.17, 5.93, 3.4], [3.77, 8.69, 0.81], [2.93, 5.35, 0.77], [5.22, 2.85, 1.75], [1.08, 3.29, 9.51], [0.89, 7.82, 3.15], [6.42, 9.37, 8.58], [8.41, 3.91, 10.23], [3.3, 2.29, 7.08], [7.05, 1.8, 7.55], [7.73, 7.75, 2.63], [1.45, 10.23, 8.89], [4.57, 8.69, 5.12], [2.42, 6.33, 5.87], [9.47, 0.78, 10.1]], "Zn": [[5.21, 3.69, 9.37], [8.33, 6.63, 5.5], [1.63, 2.3, 2.0], [10.59, 4.48, 4.19], [1.0, 10.26, 1.11], [4.31, 0.68, 9.82], [10.1, 8.04, 8.15]]}}, "density": {"method": "The volume that VASP's r²SCAN+rVV10 gave after the learned potential's quench.", "known_error": "It was 4% from the measured density (root mean square) in 45 oxide glasses and dense films.", "g_per_cm3": 5.94}, "thermal_conductivity": {"method": "Calculated by the harmonic theory of Allen and Feldman, in r²SCAN+rVV10 without spin, by our plane-wave PAW DFT code. That relaxed the cell's atoms again at its volume, to 0.003 eV/Å, and found its force constants by perturbation theory, at 500 eV and Γ. They were interpolated to 4×4×4 wavevectors, with the long-ranged forces of the Born charges. A mode's diffusivity sums its couplings to the others by the heat flux, and we gave that sum's delta function a Gaussian's standard deviation of 1.1 meV, which is four spacings of the lower half of the modes. The modes have Bose–Einstein statistics, and the structure is frozen at every temperature. Anharmonicity, the long free paths of sound waves, any electrons' heat and a film's interfaces are left out.", "known_error": "It usually reads low, and it failed its check on films. For about 55 bulk oxide glasses at room temperature, it gave a median 0.8 of the measured value, and 0.65 to 1.1 for eight in ten. About a quarter of those were measured as diffusivities, which we multiplied by our own heat capacities. For 19 oxide and nitride films the median was 0.8 too, but that range was 0.5 to 1.6, and it predicted the changes between one laboratory's films no better than assuming none. In–Zn and In–Ga–Zn oxides read 0.45 to 0.75, and no oxide of Hf or Zr could be checked. Other temperatures are nearly unchecked, and the cold values can be much lower still, as Si₃N₄'s was at 100 K.", "at_300_k_w_per_m_k": 0.777, "along_x_y_and_z_at_300_k_w_per_m_k": [0.734, 0.876, 0.722], "by_temperature_w_per_m_k": {"100 K": 0.431, "150 K": 0.57, "200 K": 0.664, "250 K": 0.73, "300 K": 0.777, "400 K": 0.835, "500 K": 0.868, "600 K": 0.887}}, "dielectric_response": {"method": "Perturbation theory in r²SCAN+rVV10 by our DFT code, on a shifted 2×2×2 mesh, with the ions' part from the harmonic modes at Γ. One soft mode can dominate that part in a cell.", "known_error": "These weren't themselves checked against measurements. In 356 oxide cells both constants were a median 2% above those of a method in VASP, whose static constant erred by about 25% against measured oxides. That one was 1.6 to 1.8 times too high for five of nine films with much La or Zr, and only 0.4 to 0.6 of the four highest measured constants, those of Nb₂O₅, SrTa₂O₆, LaLuO₃ and a bismuth borate.", "electronic_dielectric_constant": 4.04, "static_dielectric_constant": 14.0, "mean_born_charges_e": {"Ge": 3.6, "O": -1.99, "Sn": 4.11, "Zn": 2.23}}, "run_times": ["r²SCAN+rVV10 relaxation, perturbation theory with a field and Allen–Feldman sums in our DFT code (101 atoms): 935 s on 16 vCPUs (Intel Xeon)."]}